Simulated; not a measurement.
{"formula": "W2NiB2", "space_group": "Immm", "property": "Seebeck coefficient against doping and temperature", "of": {"carriers": "holes"}, "method": {"name": "Boltzmann equation at a constant relaxation time, on r²SCAN's bands with spin–orbit coupling", "program": "The DFT code and BoltzTraP2 26.3.1", "known_error": "In our tests on six undoped semimetals at 300 K, it had the wrong sign in four, and missed the measured coefficients by 9 to 177 μV/K. In later tests with the DFT code on ScAs and WSi₂, whose bands overlap by over 1 eV, it had the right signs, and missed their small coefficients by up to 7 μV/K. Our only test on a doped crystal whose bands overlap by over 0.1 eV in r²SCAN was Cu₃SbSe₄, which is really a semiconductor, and there it missed measured coefficients by up to 340 μV/K."}, "notes": ["BoltzTraP2 interpolated the bands from 662 k-points that symmetry leaves distinct, and misses further points near the edges by about 6 meV.", "Each mass is that of one parabolic band with as many holes and the same conductivity or Seebeck coefficient. Those are of the holes alone, and count the undoped crystal's own among them.", "The values without an axis are for grains of all orientations side by side.", "While one sign of carrier conducts, the coefficient depends on how the relaxation time changes with energy, and not on its length. The second set of values has scattering in proportion to the density of states, which in doped crystals missed measurements by more, nearly always falling short, and sometimes had the wrong sign. Among undoped semimetals it had the measured sign in CoSi, NbP, NbAs, TaAs and ScAs, but on r²SCAN's bands not in Fe₂VAl.", "Doping only moves the Fermi level in the static crystal's bands, which is crude at 10²¹ per cm³. Phonon drag and polarons are left out, and whether the crystal can be so doped or so heated isn't calculated."], "caution": "Some of these results are doubtful; see the notes after them.", "structure": {"cell": {"a": 3.19, "b": 4.543, "c": 7.061}, "sites": [["W", "4i", 0, 0, 0.2993], ["Ni", "2b", 0, 0.5, 0.5], ["B", "4g", 0, 0.296, 0]], "relaxed_in": "r²SCAN", "starting_structure": "a calculated one from the Materials Project"}, "values": {"net_doping_per_cm3": [1e+18, 1e+19, 1e+20, 1e+21], "seebeck_coefficient_microvolt_per_K": {"300 K": [3, 3, 4, 18], "600 K": [14, 14, 15, 30], "900 K": [15, 15, 17, 32]}, "seebeck_coefficient_with_scattering_by_density_of_states_microvolt_per_K": {"300 K": [-8, -8, -7, 6], "600 K": [-3, -3, -2, 8], "900 K": [1, 1, 1, 10]}, "seebeck_coefficient_by_axis_microvolt_per_K": {"a": {"300 K": [18, 19, 19, 22], "600 K": [26, 26, 27, 32], "900 K": [23, 24, 25, 33]}, "b": {"300 K": [4, 4, 6, 25], "600 K": [29, 30, 31, 48], "900 K": [42, 42, 44, 58]}, "c": {"300 K": [-17, -17, -16, 1], "600 K": [-19, -19, -17, 4], "900 K": [-24, -23, -21, -2]}}, "conductivity_over_relaxation_time_1e18_per_ohm_m_s": {"300 K": [110, 110, 110, 110], "600 K": [120, 120, 120, 130], "900 K": [130, 130, 130, 140]}, "conductivity_over_relaxation_time_by_axis_1e18_per_ohm_m_s": {"a": {"300 K": [120, 120, 120, 140], "600 K": [130, 130, 130, 140], "900 K": [140, 140, 140, 150]}, "b": {"300 K": [110, 110, 110, 120], "600 K": [120, 120, 120, 140], "900 K": [140, 140, 140, 150]}, "c": {"300 K": [94, 94, 93, 88], "600 K": [110, 110, 110, 100], "900 K": [120, 120, 120, 120]}}, "undoped_seebeck_coefficient_microvolt_per_K": {"300 K": 3, "600 K": 14, "900 K": 15}, "undoped_seebeck_coefficient_with_scattering_by_density_of_states_microvolt_per_K": {"300 K": -8, "600 K": -3, "900 K": 1}, "undoped_seebeck_coefficient_by_axis_microvolt_per_K": {"a": {"300 K": 18, "600 K": 26, "900 K": 23}, "b": {"300 K": 4, "600 K": 29, "900 K": 42}, "c": {"300 K": -17, "600 K": -19, "900 K": -24}}, "undoped_conductivity_over_relaxation_time_1e18_per_ohm_m_s": {"300 K": 110, "600 K": 120, "900 K": 130}, "undoped_conductivity_over_relaxation_time_by_axis_1e18_per_ohm_m_s": {"a": {"300 K": 120, "600 K": 130, "900 K": 140}, "b": {"300 K": 110, "600 K": 120, "900 K": 140}, "c": {"300 K": 94, "600 K": 110, "900 K": 120}}, "undoped_carriers_of_each_sign_per_cm3": {"300 K": 8.1e+20, "600 K": 1e+21, "900 K": 1.4e+21}, "fermi_level_below_the_valence_band_top_eV": {"300 K": [0.18, 0.18, 0.18, 0.22], "600 K": [0.17, 0.17, 0.18, 0.22], "900 K": [0.17, 0.17, 0.17, 0.21]}, "conductivity_mass_in_electron_masses": {"300 K": [0.42, 0.42, 0.43, 0.48], "600 K": [0.48, 0.48, 0.49, 0.53], "900 K": [0.56, 0.56, 0.57, 0.6]}, "seebeck_mass_in_electron_masses": {"300 K": [2.2, 2.2, 2.2, 2.6], "600 K": [2.4, 2.4, 2.4, 2.6], "900 K": [2.5, 2.5, 2.5, 2.5]}, "highest_power_factor_over_relaxation_time_1e10_W_per_m_K2_s": {"300 K": 3.6, "600 K": 11, "900 K": 14}, "doping_at_that_power_factor_per_cm3": {"300 K": 1e+21, "600 K": 1e+21, "900 K": 1e+21}, "seebeck_coefficient_at_that_power_factor_microvolt_per_K": {"300 K": 18, "600 K": 30, "900 K": 32}, "overlap_of_these_bands_eV": 0.38}, "ground_state": {"method": "r²SCAN", "program": "dft", "energy_above_hull_meV_per_atom": 0, "magnetic_order": "none"}, "notes_on_the_results": {"notes": ["The undoped crystal's own electrons and holes change the coefficient by 10 μV/K or more up to 10²¹ per cm³ at 300 K, up to 10²¹ at 600 K and up to 10²¹ at 900 K, and the second set's often at heavier doping and lower temperature too. Those values hang on the overlap, and on giving electrons and holes the same relaxation time. r²SCAN can close a real gap. HSE06 gives these bands no gap.", "The bands have an overlap of 0.38 eV, against an overlap of 0.59 eV without spin–orbit coupling. A narrow gap or an overlap can change much with the method, and these results with it.", "Within 0.3 eV of their top, the valence bands have maxima at a point near k = (0.22, 0.46, 0.01) (4 valleys) and at a point near k = (0.5, 0.45, 0.49) (4 valleys, 0.19 eV lower). Here k is in the reciprocal axes of the conventional cell. Valleys with a barrier of under 15 meV between them count as one.", "If the real crystal has a gap, even HSE06 may leave it too narrow or closed, since the structure was relaxed without one, which can move the bonds that set it.", "The undoped values hang on the overlap, and the coefficient above all on the assumption that electrons and holes have the same relaxation time. At 300 and 600 K the two sets disagree even in its sign, so the bands alone don't settle it.", "The highest power factor is sought among the dopings of 10¹⁷ to 10²¹ per cm³ that give the coefficient the carriers' own sign, and leave the Fermi level within 0.5 eV of the overlap. At 300, 600 and 900 K it is still rising at one of those limits. At 300, 600 and 900 K its coefficient is under 100 μV/K in size, so the carriers' own conduction of heat would leave a poor thermoelectric.", "The remaining notes are on the crystal's structure and ground state.", "Spin–orbit coupling takes the ground state's density of states at the Fermi level from 0.29 to 0.21 per eV per atom."]}, "run_times": {"this_property": ["r²SCAN+SOC single point with band energies, 3 runs (5 atoms, 1,080 k-points): from 11 s (bands at 136 k-points) to 15 s (bands at 302 k-points) on 16 vCPUs (AMD EPYC), summing to 39 s.", "BoltzTraP2, band interpolation and Boltzmann transport (5 atoms, 6 bands, 662 irreducible k-points): 14 s on 4 vCPUs (AMD EPYC).", "BoltzTraP2, band interpolation and search for valleys (5 atoms, 6 bands, 662 irreducible k-points): 10 s on 4 vCPUs (AMD EPYC).", "Together these used 12 vCPU-minutes."]}}